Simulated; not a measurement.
{"formula": "Gd2TeS2", "space_group": "P-3m1", "property": "altermagnetism and spin splitting", "method": {"name": "r²SCAN+rVV10", "program": "dft", "known_error": "Its classing of a given order agreed with a second analysis for all 137 antiferromagnets in our tests, so it is as sure as the calculated order and structure."}, "notes": ["The values leave out spin–orbit coupling.", "The remaining notes are on the crystal's structure and ground state.", "The gap in r²SCAN+rVV10 is typically 20 to 30% too narrow, by our tests.", "With spin–orbit coupling a gap in r²SCAN+rVV10 is usually too narrow, so it needn't be nearer the real one than the gap without.", "r²SCAN+rVV10 can choose the wrong magnetic order, or give one to a crystal that really has none."], "values": {"is_altermagnet": false, "largest_spin_moment_within_a_sphere_μB": 6.97}, "structure": {"cell": {"a": 4.51, "c": 7.633}, "sites": [["Gd", "2d", "1/3", "2/3", 0.2673], ["Te", "1a", 0, 0, 0], ["S", "2d", "1/3", "2/3", 0.6347]], "relaxed_in": "r²SCAN+rVV10", "starting_structure": "a calculated one from the Open Quantum Materials Database"}, "ground_state": {"method": "r²SCAN+rVV10", "program": "dft", "energy_above_hull_meV_per_atom": 2, "magnetic_order": "antiferromagnetic"}, "notes_on_the_results": {"notes": ["In the calculated order, spins are opposed in 1/3 of the Gd–Gd pairs at 4.40 Å and in 2/3 at 4.51 Å. The real crystal's pattern can be another.", "It isn't an altermagnet, since a translation takes one spin's atoms to the other's, which makes the two spins' bands the same at every k-point. None of the orders that were searched is one."]}}